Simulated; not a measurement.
{"property": "migration barrier of a dopant or an impurity", "host": "TiN", "host_structure": "rock-salt", "guest": "Cr", "defect": "Cr on a site of Ti, paired with a vacancy of Ti", "definition": "The highest point of the lowest path that was found on which the guest can travel without end in at least one direction, counted from the defect's lowest form (a form is a relaxed local minimum). As for diffusion in equilibrium, the path needn't pass through that form, though a guest that starts there has to get out of it first. Only paths on which the vacancy stays within 4.3 Å of the guest's site count, so the path has any way that the vacancy needs round the guest as well as their exchange. At most one host atom may be on a site of another element, and it has to stay near the guest. It leaves out the energy to form the vacancy.", "method": "Plane-wave PAW DFT in our DFT code, on the host's r²SCAN lattice, with the supercell fixed and all atoms free. Forms were relaxed from many starts and joined by climbing-image elastic bands, in r²SCAN at 420 eV, in 128 sites with 2×2×2 k-points. In all it took 9 relaxations and 12 bands in r²SCAN. r²SCAN's barrier is from single points on the deciding structures, at 520 eV with 4×4×4 k-points. The moments were free, from one start in which none was reversed. There is no zero-point, thermal, spin–orbit or added dispersion term.", "known_errors": "r²SCAN missed 10 measured activation energies of solutes in Cu and Al by 0.23 eV on average (at worst 0.56 too low). No other host was checked. The search can miss a lower form or path. A second one, with other random starts and twice the effort, moved 3 of 97 barriers by over 0.1 eV. VASP, on the same structures, came within 0.02 eV of 18 r²SCAN barriers of closed-shell defects in hosts with a gap, on average, and 0.11 at worst.", "doubts": ["Some of these results are doubtful; see the notes after them."], "migration_barrier_eV": {"r2SCAN": 3.77}, "r2SCAN_barrier_is_for_travel": "in all three dimensions", "highest_hop_in_which_the_guest_moves": {"top_over_the_lowest_form_eV": {"r2SCAN": 3.0}, "top_over_its_own_lower_end_in_r2SCAN_as_relaxed_eV": 2.81}, "directions": {"about": "These are r²SCAN's as relaxed, and those by extent count from form A. Directions and planes are in the conventional cell, and stand for their equivalents, which together may span more dimensions than one path does. All but the lowest had a lighter search, and so are upper bounds.", "r2SCAN_barriers_by_extent_of_travel_eV": {"in all three dimensions": 3.76}}, "path": {"about": "Structures and energies here are r²SCAN's as relaxed, before the final single points, and energies count from form A. A letter stands for all of a form's copies by symmetry, and a hop may be taken either way. Up to five of the lowest forms are listed, with those on the path. Other atoms than those named may lie well off their sites.", "forms": {"A": {"r2SCAN_energy_eV": 0.0, "is": "Cr on a site of Ti, with a site of Ti empty 4.2 Å from its own. Nearest to the guest are 6 N at 2.04 to 2.09 Å."}, "B": {"r2SCAN_energy_eV": 0.22, "is": "Cr on a site of Ti, with a site of Ti empty 3.0 Å from its own. Nearest to the guest are 6 N at 2.06 to 2.15 Å."}}, "hops": [{"hop": 1, "between": ["B", "B"], "largest_moves": "Ti by 2.8 Å", "r2SCAN_energies_along_it_eV": [0.22, 1.12, 3.19, 3.76, 3.2, 1.12, 0.22], "is_the_highest": true}, {"hop": 2, "between": ["B", "B"], "largest_moves": "Cr by 2.8 Å", "r2SCAN_energies_along_it_eV": [0.22, 0.9, 2.36, 3.04, 2.37, 0.9, 0.23]}], "a_sequence_of_hops_that_repeats": [1, 2], "at_the_highest_saddle": "Nearest to the guest are 6 N at 2.02 to 2.25 Å and 1 Ti at 2.39 Å.", "r2SCAN_top_of_the_lowest_path_found_that_passes_through_A_as_relaxed_eV": 3.93}, "r2SCAN_as_relaxed_by_sites_in_the_supercell_eV": {"128": 3.76}, "structures": {"about": "The cells are the host's r²SCAN ones. The atoms are those within 4.5 Å of the guest, in Å from it, as r²SCAN relaxed them. The saddle needn't lie beside the lowest form.", "space_group": "Fm-3m (225)", "conventional_cell_ang": [[4.233, 0.0, 0.0], [0.0, 4.233, 0.0], [0.0, 0.0, 4.233]], "supercell_ang": [[0.0, 8.465, 8.465], [8.465, 0.0, 8.465], [8.465, 8.465, 0.0]], "lowest_form": ["Cr 0.00 0.00 0.00", "N 0.00 0.00 2.04", "N 0.00 0.00 -2.09", "N -2.09 0.00 0.02", "N 0.00 2.09 0.02", "N 0.00 -2.09 0.02", "N 2.09 0.00 0.02", "Ti 0.00 -2.11 -2.10", "Ti -2.11 0.00 -2.10", "Ti 0.00 2.11 -2.10", "Ti 2.11 0.00 -2.10", "Ti -2.11 -2.11 0.02", "Ti -2.11 2.11 0.01", "Ti 2.11 -2.11 0.01", "Ti 2.11 2.11 0.01", "Ti 0.00 2.06 2.19", "Ti 0.00 -2.06 2.19", "Ti 2.06 0.00 2.19", "Ti -2.06 0.00 2.19", "N -2.12 -2.12 -2.10", "N -2.12 2.12 -2.10", "N 2.12 2.12 -2.10", "N 2.12 -2.12 -2.10", "N -2.11 2.11 2.14", "N -2.11 -2.11 2.14", "N 2.11 -2.11 2.14", "N 2.12 2.11 2.14", "Ti 0.00 0.00 -4.25", "Ti 0.00 4.26 0.02", "Ti -4.26 0.00 0.02", "Ti 4.26 0.00 0.02", "Ti 0.00 -4.26 0.02"], "highest_saddle": ["Cr 0.00 0.00 0.00", "N 0.12 -2.01 0.12", "N 0.11 0.11 -2.01", "N -2.01 0.11 0.11", "N 2.15 0.17 0.21", "N 0.21 0.17 2.15", "N -0.09 2.25 -0.09", "Ti 1.16 1.73 1.16", "Ti 0.12 -2.01 -2.00", "Ti -2.01 -2.01 0.12", "Ti -2.01 0.12 -2.01", "Ti 2.23 0.18 -1.96", "Ti -1.96 0.18 2.23", "Ti 2.24 -1.98 0.13", "Ti 0.13 -1.98 2.24", "Ti -2.05 2.25 0.15", "Ti 0.15 2.25 -2.05", "Ti 2.38 -0.02 2.38", "N -1.99 -2.01 -1.99", "N 2.23 -1.98 -1.98", "N -1.98 -1.98 2.23", "N -2.01 2.24 -2.01", "N 2.23 2.24 -2.06", "N -2.06 2.24 2.23", "N 2.26 -2.04 2.26", "N 2.44 2.26 2.44", "Ti 0.13 -4.12 0.13", "Ti 0.13 0.12 -4.13", "Ti -4.13 0.12 0.13", "Ti 4.35 0.18 0.13", "Ti 0.13 0.18 4.35", "Ti 0.14 4.36 0.14"]}, "notes_on_the_results": {"doubts": ["The lowest form has the vacancy as far from the guest as the definition allows, so they may repel, and be kept together only by the definition. r²SCAN's barrier counts from a separation of 4.2 Å, and leaves out any work to bring the vacancy there."]}, "warnings_in_any_run_including_those_set_aside": {"cutoff_below_recommended": "The cutoff of 420 eV is below the recommended 500 eV.", "neb_electronic_states": "The barrier may be based on energies from two different electronic states.", "cancelled_moments": "The cell lost its initial net magnetic moment because other atoms' moments oppose the ones you set.", "changed_order": "The magnetic order differs from the initial order or from that of an earlier SCF run.", "changed_spin": "The magnetic moment of an atom or the cell changed by 1.0 Bohr magnetons between two SCF runs.", "changed_orbitals": "An atom's p, d or f electrons moved to other orbitals or atoms between two SCF runs."}, "run_times": ["a stretch of the search, which is many r²SCAN relaxations and elastic bands, in our DFT code, 4 runs (127 atoms): 3,116 to 6,779 s each on 16 vCPUs (AMD EPYC).", "r²SCAN single point, at the higher cutoff and on the finer mesh, in our DFT code, 5 runs (127 atoms): 609 to 858 s each on 16 vCPUs (AMD EPYC).", "r²SCAN single point, at the higher cutoff and on the finer mesh, in our DFT code, 4 runs (127 atoms): 441 to 545 s each on 32 vCPUs (AMD EPYC)."]}